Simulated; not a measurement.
{"formula": "HfGeTe3", "space_group": "Pnma", "property": "effective masses", "method": {"name": "r²SCAN+rVV10 without spin–orbit coupling or phonons, as the bare bands' conductivity masses, averaged over each edge's carriers at 300 K", "program": "The DFT code and BoltzTraP2 26.3.1", "known_error": "In our tests against HSE06 with spin–orbit coupling, r²SCAN's mean masses were 8% off for the electrons of 12 semiconductors and 13% off for the holes of nine, which were mostly too light."}, "notes": ["A carrier's mass is the harmonic mean over directions.", "The distance to the next band is the least at one k-point, among the states within 0.1 eV of the edge.", "Spin–orbit coupling on its heavy atoms can change the masses markedly.", "The remaining notes are on the crystal's structure and ground state.", "The ground state's band edges weren't searched for again with spin–orbit coupling, so its gap with that may be too wide. The ground state's two gaps alone don't show whether spin–orbit coupling has inverted the bands.", "With spin–orbit coupling a gap in r²SCAN+rVV10 is usually too narrow, unless the bands are inverted, so it needn't be nearer the real one than the gap without."], "caution": "The crystal's structure or ground state is in some doubt; see the notes after the results.", "values": {"electron_mass_mₑ": 0.39, "electron_masses_by_direction_mₑ": {"along b": 0.14, "along a": 2.3, "along c": 5.0}, "electron_density_of_states_mass_mₑ": 1.0, "effective_density_of_conduction_states_at_300_K_per_cm3": 2.6e+19, "conduction_bottom_at": "Γ", "distance_to_the_next_conduction_band_eV": 0.0, "hole_mass_mₑ": 0.98, "hole_masses_by_direction_mₑ": {"along b": 0.47, "along c": 2.1, "along a": 2.1}, "hole_density_of_states_mass_mₑ": 1.1, "effective_density_of_valence_states_at_300_K_per_cm3": 2.9e+19, "valence_top_at": "Γ", "distance_to_the_next_valence_band_eV": 0.0}, "structure": {"cell": {"a": 10.42, "b": 4.002, "c": 15.173}, "sites": [["Hf", "4c", 0.1562, 0.25, 0.0441], ["Ge", "4c", 0.0696, 0.25, 0.646], ["Te", "4c", 0.0119, 0.25, 0.8828], ["Te", "4c", 0.1698, 0.25, 0.4763], ["Te", "4c", 0.2779, 0.25, 0.2135]], "relaxed_in": "r²SCAN+rVV10", "starting_structure": "a calculated one from the Alexandria database"}, "ground_state": {"method": "r²SCAN+rVV10", "program": "dft", "energy_above_hull_meV_per_atom": 40, "magnetic_order": "none"}, "notes_on_the_results": {"notes": ["The remaining notes are on the crystal's structure and ground state.", "In r²SCAN+rVV10, a gap as narrow as this crystal's is often half the real one, or less."]}, "run_times": {"this_property": ["r²SCAN+rVV10 single point with band energies, 6 runs (20 atoms, 32 k-points): from 19 s (bands at 24 k-points) to 89 s (bands at 320 k-points) on 16 vCPUs, summing to 6.0 min.", "BoltzTraP2, band interpolation and Boltzmann transport (20 atoms, 8 bands, 485 irreducible k-points): 11 s on 4 vCPUs (AMD EPYC).", "Together these used 96 vCPU-minutes."]}}